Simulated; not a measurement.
{"formula": "TaN", "space_group": "Fm-3m", "property": "relaxed structure and ground state", "method": {"name": "OFR2", "program": "VASP 6.6.1", "in_general": "The crystal is relaxed with density functional theory in VASP, a plane-wave PAW code, using OFR2, a meta-GGA functional that takes the density's Laplacian in place of the orbitals' kinetic energy, with spin. DFT starts from a learned potential's guess (PET-MAD or PET-OMat) where that lies near the starting structure, and from the starting structure too where the guess goes far. A few collinear magnetic orders are tried wherever a moment survives, and the relaxation keeps the starting symmetry unless such an order lowers it. All this is at 0 K, for perfectly ordered crystals, without zero-point energy, spin–orbit coupling, a Hubbard U or long-range dispersion forces. VASP gives the energies, forces and stresses, and our own optimiser moves the atoms and the cell, with the stress corrected for the finite cutoff. In our tests 14 of 17 magnets with up to four atoms gave a result, for 4 to 38 core-hours each, and most larger ones hadn't after three hours on 16 CPUs. Its stress missed its energy's slope by enough to move the volumes of elemental H, Mn and Fe by 4 to 5%, and its forces on Zr were noisy by up to 0.08 eV/Å. Two elements that it doesn't take here converged in it to energies that seem too low by over 0.1 eV per atom, and a compound could do the same.", "caveats": ["In our tests this functional took one or more elements, which it isn't run on, to energies that seem too low by over 0.1 eV per atom. A compound could do the same."]}, "structure": {"cell": {"a": 4.388}, "sites": [["Ta", "4a", 0, 0, 0], ["N", "4b", 0.5, 0.5, 0.5]], "relaxed_in": "OFR2", "starting_structure": "a calculated one from the Materials Project", "before_relaxation": {"space_group": "Fm-3m", "cell": {"a": 4.423}, "sites": [["Ta", "4a", 0, 0, 0], ["N", "4b", 0.5, 0.5, 0.5]]}}, "values": {"volume_Å3_per_atom": 10.56, "density_g_per_cm3": 15.32, "formation_energy_eV_per_atom": -0.977, "band_gap_eV": 0.0, "magnetic_order": "none"}, "notes_on_the_results": {"notes": ["Relaxed TaN: space group Fm-3m, 2 atoms in the primitive cell, 10.56 Å³ per atom, 15.32 g/cm³", "Neighbours: Ta has 6 N at 2.19 Å and 12 Ta at 3.10 Å [TaN₆ octahedron]. N has 6 Ta at 2.19 Å.", "Formation energy: −0.977 eV per atom, from bcc Ta (space group Im-3m) and N₂ molecules.", "Magnetism: no moments. No lower state came from starting with parallel spins.", "Band gap (OFR2): none, so it is a metal. The density of states at the Fermi level, averaged over about 0.1 eV, is 0.37 per eV per atom."]}, "run_times": {"this_calculation": ["VASP, OFR2 single point, 3 runs (2 atoms, light settings): from 28 s (12×12×12 k-mesh) to 41 s (12×12×12 k-mesh, spin-polarised) on 4 vCPUs, summing to 99 s.", "The learned potential PET-OMat, finite-difference Hessian to precondition DFT's relaxation, 2 runs (2 atoms): 7 to 8 s each on 4 vCPUs (AMD EPYC).", "VASP, OFR2 relaxation, 2 runs (2 atoms, 3 steps): 90 s (13×13×13 k-mesh) and 1.8 min (17×17×17 k-mesh) on 4 vCPUs (AMD EPYC).", "VASP, OFR2 single point with band energies (2 atoms, 2,000 k-points, bands at 177 k-points): 68 s on 4 vCPUs (Intel Xeon).", "Together these used 25 vCPU-minutes."]}}